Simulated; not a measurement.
{"formula": "Ag4HgGe2S7", "space_group": "Cc", "property": "point defect", "of": {"defect": "Ag vacancy", "site": ["Ag", "4a", 0.2144, 0.3136, 0.0716]}, "method": {"name": "r²SCAN supercell at one k-point, searched from several starting structures in PBEsol, corrected for its size, and set against HSE06's band edges", "program": "VASP 6.6.1, with our DFT code for the band edges and the permittivity, and pydefect 0.10.1 for the correction", "known_error": "This sort of defect wasn't checked systematically, but donors' levels deeper than 0.1 eV were 0.4 eV from measured ones on average, and anion vacancies' 0.6 eV; formation energies were 0.5 eV off for Schottky and Frenkel pairs, nearly all in halides, and a like calculation of neutral oxygen vacancies was 0.8 eV off."}, "notes": ["Only the nearest neighbours are listed, so longer bonds may be left out.", "The remaining notes are on the crystal's structure and ground state.", "r²SCAN puts Cu's and Ag's filled d levels too high, so such a compound's gap is typically 0.6 to 1.1 eV too narrow, and can close."], "structure": {"cell": {"a": 17.621, "b": 6.818, "c": 10.585, "beta": 92.79}, "sites": [["Ag", "4a", 0, 0.1067, 0], ["Ag", "4a", 0.0644, 0.2815, 0.3645], ["Ag", "4a", 0.2144, 0.3136, 0.0716], ["Ag", "4a", 0.2775, 0.1711, 0.4555], ["Hg", "4a", 0.4293, 0.1648, 0.186], ["Ge", "4a", 0.1385, 0.179, 0.7119], ["Ge", "4a", 0.3487, 0.3291, 0.7844], ["S", "4a", 0.0495, 0.3299, 0.8215], ["S", "4a", 0.1074, 0.1254, 0.1683], ["S", "4a", 0.1638, 0.3384, 0.5404], ["S", "4a", 0.2439, 0.1703, 0.8556], ["S", "4a", 0.3147, 0.3594, 0.2522], ["S", "4a", 0.3902, 0.1855, 0.6122], ["S", "4a", 0.4342, 0.2882, 0.9418]], "relaxed_in": "r²SCAN", "starting_structure": "a calculated one from the Materials Project"}, "values": {"host_band_gap_eV": 1.62, "stable_charges": [1, -1], "transition_levels": [{"charges": "+1/-1", "above_valence_band_eV": 0.4, "below_conduction_band_eV": 1.22}], "formation_energy_with_fermi_level_at_valence_band_top_eV": {"+1": 0.38, "-1": 1.19}, "formation_energy_with_fermi_level_in_mid_gap_eV": 0.37, "growth_for_these_energies": {"favours_the_defect": "most", "chemical_potentials_from_elements_at_0_K_eV": {"Ag": -0.3}, "in_equilibrium_with": ["elemental S", "solid Ag₂HgGeS₄ from the Materials Project", "solid GeS₂ from the Materials Project"]}, "opposite_growth": {"chemical_potentials_from_elements_at_0_K_eV": {"Ag": 0.0}, "in_equilibrium_with": ["elemental Ag"], "adds_to_formation_energy_eV": 0.3}}, "ground_state": {"method": "r²SCAN", "program": "our DFT code", "energy_above_hull_meV_per_atom": 3, "magnetic_order": "none"}, "notes_on_the_results": {"notes": ["Charges from +1 to −1 were calculated, in a supercell of 84 atoms whose images lie 10.6 Å apart. There, at one mean-value k-point, away from Γ, VASP relaxed ten defect structures with PBEsol, and then, with r²SCAN, the best at each charge that the defect held. A relaxation stops, often at its first step in the second functional, once it is predicted to gain under 4 meV more in the first or 8 meV in the second, and that gain is counted. One that runs out of steps may have up to 50 meV left. The size correction (after Kumagai and Oba) uses a static permittivity of 11.6 to 14.5 by axis. Of three sites it is on the one that is lowest at a charge of −1, by 0.07 and 0.08 eV in PBEsol. Its other charges were started only there, and on another site its levels may differ. Of the four sites that Ag has, only three were calculated.", "Aligned by the mean electrostatic potential, HSE06's valence-band top lies 0.49 eV below r²SCAN's, and its conduction-band bottom 0.21 eV above r²SCAN's, whose gap is 0.92 eV with the supercell's settings. These values leave out spin–orbit coupling, which hardly changes the ground state's gap. Unless it is said below, a deep level stays put while those edges move, so its depth changes by that edge's shift.", "The level (+1/−1) takes more than one electron at once (negative U), and there the charge 0 lies 0.31 eV higher by a hydrogen-like estimate.", "At a charge of −1, its 4 nearest S (at first 2.54 to 2.56 Å away) move about 0.15 Å inwards. At a charge of +1, one S atom nearby moves 1.0 Å, and then has 1 S at 2.07 Å and 1 Ge at 2.27 Å, while one other S atom moves 0.9 Å towards the site.", "These energies put the crystal 3 meV per atom above its competing phases of other formulas, which is within the functional's error, so it is taken as level with them, which narrows the chemical potentials' range or fixes them.", "With the Fermi level less than 0.44 eV below the conduction-band bottom its energy is below zero, so it would form until it had pushed the Fermi level back."]}, "run_times": {"this_property": ["Our DFT code, HSE06 single point with band energies (28 atoms, 30 k-points, bands at 3 k-points): 9.1 min on 32 vCPUs (AMD EPYC).", "Our DFT code, r²SCAN single point with band energies (28 atoms, 30 k-points, bands at 4 k-points): 18 s on 16 vCPUs (AMD EPYC).", "Our DFT code, r²SCAN DFPT Γ-point phonons, permittivity and Born charges with their ground state (28 atoms, 45 k-points, 144-point k-mesh for the density and further k-points of its own for the field's response): 14 min on 16 vCPUs (AMD EPYC).", "Our DFT code, r²SCAN DFPT Γ-point phonons with their ground state (28 atoms, 162 k-points): 23 min on 16 vCPUs (AMD EPYC).", "pydefect, finite-size charge corrections, 9 runs: 2 to 3 s each on 4 vCPUs (AMD EPYC), summing to 21 s.", "Its runs, timed or not, include those on the perfect crystal, and any on an element, but not those behind its hull of competing phases."]}}